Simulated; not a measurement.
{"formula": "Mg3ZrRh2", "space_group": "Amm2", "property": "orbital make-up of the electronic states", "method": {"name": "r²SCAN, with Löwdin's projections of the states", "program": "our DFT code", "known_error": "In our tests on 61 crystals, our DFT code and VASP agreed within 0.05 eV on a centre and 1 point on a share nine times in ten, but another choice of orbitals often changes a share by 10 to 60% of itself, and typically moves a centre by 0.1 eV, or by 0.3 for an early metal's d and 0.7 for a metal's p."}, "notes": ["Our DFT code projects the states on free atoms' orbitals, made orthogonal by Löwdin's method, and our own script averages over energy, so counts and shares are approximate.", "A shell's centre is the mean energy of the middle 80% of its filled states, over all its element's atoms, and its marks are the means around their 10% and 90% points. Its count includes its share of the bonds, so a formally empty shell has one too.", "Energies are from the Fermi level, and states are counted down to −12 eV, or −17 for Zr 4d. A shell may have gaps between its marks, so its centre is a mean and needn't be a level. Weight in a distant band can pull a mark far out, and the centre too.", "Densities of states are of both spins, and are converged to about 5%, except beside narrow peaks and in dips. Those at the Fermi level are averaged over about 0.1 eV, so beside a steep edge they take in its tail.", "The rest of the states lies in shells that aren't named, such as most elements' outer s, or in no orbital, as between the atoms. Most metals' empty p shells aren't projected on, so their neighbours' counts and shares take in part of that weight."], "values": {"filled_shells": {"Zr 4d": {"electrons_per_atom": 3.3, "centre_eV": -2.53, "lower_mark_eV": -4.4, "upper_mark_eV": -0.4}, "Rh 4d": {"electrons_per_atom": 8.6, "centre_eV": -2.9, "lower_mark_eV": -4.2, "upper_mark_eV": -1.7}}, "states_at_the_fermi_level_per_eV_per_atom": 0.36, "mean_states_per_eV_per_atom_in_ranges_from_the_fermi_level": {"−1.5 to 0 eV": 0.39, "−0.3 to 0 eV": 0.26, "0 to 0.3 eV": 0.61, "0 to 1.5 eV": 0.71}, "shares_at_the_fermi_level_percent": {"Rh 4d": 33, "Zr 4d": 33, "the rest": 34}, "states_at_the_fermi_level_per_eV_per_atom_of_its_element": {"Zr 4d": 0.71, "Rh 4d": 0.36}}, "structure": {"cell": {"a": 4.434, "b": 4.473, "c": 10.87}, "sites": [["Mg", "2a", 0, 0, 0], ["Mg", "2a", 0, 0, 0.2835], ["Mg", "2b", 0.5, 0, 0.4906], ["Zr", "2b", 0.5, 0, 0.776], ["Rh", "2a", 0, 0, 0.64], ["Rh", "2b", 0.5, 0, 0.1398]], "relaxed_in": "r²SCAN", "starting_structure": "a calculated one from the Open Quantum Materials Database"}, "ground_state": {"method": "r²SCAN", "program": "our DFT code", "energy_above_hull_meV_per_atom": 100, "magnetic_order": "none"}, "notes_on_the_results": {"notes": ["Within 1.5 eV of the Fermi level the density of states, per eV and atom and averaged over about 0.1 eV, is highest (0.88) at +0.70 eV. It stays above half of that from +0.08 to +1.48 eV. Within 1.5 eV of the Fermi level it is lowest (0.25) at −0.15 eV."]}, "run_times": {"this_property": ["Our DFT code, r²SCAN single point with density of states (6 atoms, 648 k-points, 3,840-point k-mesh for the density of states): 31 s on 16 vCPUs (AMD EPYC)."]}}